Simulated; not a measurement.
{"fragment": "H", "formula": "H", "covered_by": "I*, 7 in the cell, or 6.0 a nm²", "face": "CoSi(100)", "about": "Part of a network of reactions for the thermal atomic layer deposition of CoSi on itself. The slab was cut from the crystal at rev-vdW-DF2's lattice (a = 4.419 Å), and is 7.5 Å thick, with its lowest 50% of atoms held and Co and Si outermost. In rev-vdW-DF2 it had the lowest surface energy, by only 1 to 3%, of 29 endings of 6 low-index faces that aren't polar, each in its smallest cell, at chemical potentials midway between those of the film's equilibria with its two neighbouring solids. In rev-vdW-DF2's tests of this slab with Cl, CO and an adatom, a finer k-mesh than the energies' moved an energy of adsorption by up to 0.008 eV (0.5%), a wider cell (where the site was the same) by 0.005 eV (0.3%), and more held layers by 0.01 eV (0.7%), where the percentages are of those energies' mean size. The clean slab has no moment in rev-vdW-DF2, but r²SCAN+rVV10 has a magnetic state that is 20 meV an atom lower, which isn't used.", "method": "Plane-wave PAW DFT in our DFT code. rev-vdW-DF2 made the structures and vibrations, from starts that learned potentials proposed, and r²SCAN+rVV10, optB88-vdW and RPBE are single points on those structures. optB88-vdW is close kin to rev-vdW-DF2, so their agreement shows little. RPBE has no dispersion, so it binds large fragments too weakly, to the slab and to each other. A star marks what is adsorbed. Energies are electronic, with no zero-point energy unless they say so. PET-MAD ran with D3 dispersion. The slab is Co48Si48, with its lowest 48 atoms held, in a cell of 1.17 nm² by 22.5 Å, with a dipole correction. Its k-mesh is 2×2 shifted for structures and 3×3 for energies, which are extrapolated from a Gaussian smearing of 0.2 eV. Each energy had a search for lower electronic states. rev-vdW-DF2's also tested for a magnet, and the other methods have spin only where it found one. In a bond or a structure the slab's atoms are marked (s) and the layer's (l), and z is from the slab's highest atom under the layer alone. Atoms count as bonded within 1.22 times the sum of their covalent radii plus 0.1 Å, and hollows of different stacking aren't told apart. Wavenumbers are with the slab held still, so by the reduced mass the stretch of a bond to one of its atoms is too low, by up to about half where that atom is much the lighter. The layer is held still too, so the stretch of a heavy atom's bond to one of its light atoms can be several times too low. The layer's copies are spectators, and whatever the equation names is added to them. Every structure has that same count, which stay whole on the slab but are arranged anew, and its energy is taken against the layer alone, as its own search arranged it, which needn't be the lowest way. What is added can squeeze the spectators into the rest of a small cell, which can cost more than on a wide face at this coverage. Only a metal atom that is added, bare or in a complex, may bond to spectators, and not if one of its ligands is their like. Any other bond to one counts as another species, and so as another step. Whether such a layer would form, or last at a process's temperature, isn't tested here.", "the_layer_alone_in_rev-vdW-DF2": {"copies_by_their_bonds": {"I to 1 Co and 1 Si": 4, "I to 1 Co": 2, "I to 2 Co and 2 Si": 1}}, "known_errors": ["Against 9 binding energies of H, O and small molecules on Ru, Rh and Ir, derived from measurements, the mean absolute error was 0.33 eV (29% of the mean size) in rev-vdW-DF2, 0.49 (43%) in r²SCAN+rVV10, 0.33 (29%) in optB88-vdW and 0.29 (25%) in RPBE. In rev-vdW-DF2, all of them were too strong. RPBE's error is mostly that of NH₃ and two alkanes, which it binds too weakly or not at all. In rev-vdW-DF2, 7 differences between them of over 0.2 eV (0.61 on average) were 25% off, and 100% had the right sign. So rev-vdW-DF2 missed our pass mark (0.2 eV and 25%, with differences under 50% off and 85% right in sign). Trends between faces are barely tested. No measured case had a halogen, a precursor or a large ligand, or was on Mo or a compound.", "That check is of clean faces. Among spectators only two values were checked, water's binding among O on Ru and CO's barrier to burning among O on Rh (with 0.44 of a layer, against the measured 0.5), and the mean absolute error was 0.18 eV (20% of the mean size) in rev-vdW-DF2, 0.33 (37%) in r²SCAN+rVV10, 0.18 (21%) in optB88-vdW and 0.27 (30%) in RPBE. These are too few for a pass.", "A lower arrangement may exist. A fragment that is no step's reactant has seldom had such a start.", "Of 161 random states and tops on covered faces, a search twice as long from another seed found one lower by over 0.1 eV for 29 (18%), by 1.12 eV at most, and only a higher one for 25. It found one for 1 of the 2 that had none.", "In 14 random cases with no spin in the narrower cells, VASP's r²SCAN+rVV10 gave the saddles' heights over their two ends within 0.008 eV of this program's on average (1.0% of their mean size), and 0.04 eV at worst."], "search": "The learned potential PET-MAD relaxed 68 starts, and then 32 changes to the lowest. Some were set aside, as it bonded to a spectator (10 starts); a spectator rose out of contact with the slab (2 starts). Another learned potential relaxed the lowest again. DFT relaxed 5 of the proposed structures.", "reaction": "0.5 H2(g) → H*", "its_energy_eV": {"covered": {"rev-vdW-DF2": -0.15, "r²SCAN+rVV10": -0.28, "optB88-vdW": -0.07, "RPBE": 0.02, "range": "0.30 eV, 231% of their mean size (0.21 eV without RPBE)", "signs": "too near zero to tell"}, "clean": {"rev-vdW-DF2": -0.22, "r²SCAN+rVV10": -0.29, "optB88-vdW": -0.19, "RPBE": -0.12}}, "rise_from_the_clean_face_eV": {"rev-vdW-DF2": 0.07, "r²SCAN+rVV10": 0.01, "optB88-vdW": 0.13, "RPBE": 0.14, "range": "0.13 eV, of values near zero (0.12 eV without RPBE)", "signs": "too near zero to tell"}, "in_rev-vdW-DF2": {"bonded": "H to 2 Co", "bonded_on_the_clean_face": "H to 1 Co and 1 Si", "bonds_to_the_slab_Å": {"H1–Co(s)": [1.65, 1.66]}, "bader_charge_e": -0.2, "work_function_eV": {"the_layer_alone": 5.14, "with_it": 5.11}, "wavenumbers_cm-1": "379 1048 1305", "to_the_nearest_spectators_Å": ["H1–I(l) 3.02", "H1–I(l) 3.14", "H1–I(l) 3.29"], "structure_Å": "H1 0.00 0.00 0.34; Co(s) 0.85 -0.39 -1.02; Co(s) -1.58 0.13 -0.17; I(l) 1.56 1.82 2.18; I(l) -2.47 0.56 2.20; I(l) 0.47 -2.66 2.22"}, "run_times": ["a search for a fragment's layers with the learned potential PET-MAD (108 atoms): 1,968 s on 16 vCPUs (AMD EPYC).", "anneals by molecular dynamics, and relaxations with a learned potential, and not DFT (103 atoms): 140 s on one shared H100.", "relaxations with a learned potential, and not DFT, 2 runs (103 to 104 atoms): 1 to 2 s each on one shared H100.", "rev-vdW-DF2 relaxation of a slab in our DFT code, 10 runs (103 to 104 atoms): 61 to 206 s each on 16 vCPUs (AMD EPYC, Intel Xeon).", "rev-vdW-DF2 single point on a slab in our DFT code, with a search for lower electronic states, 3 runs (103 to 104 atoms): 32 to 596 s each on 16 vCPUs (AMD EPYC).", "a search for a fragment's poses with the learned potential PET-MAD (97 atoms): 80 s on 16 vCPUs (AMD EPYC).", "a search for a fragment's poses among spectators with the learned potential PET-MAD (104 atoms): 337 s on 16 vCPUs (AMD EPYC).", "r²SCAN+rVV10 single point on a slab in our DFT code, with a search for lower electronic states, 2 runs (103 to 104 atoms): 244 to 349 s each on 16 vCPUs (AMD EPYC, Intel Xeon).", "optB88-vdW single point on a slab in our DFT code, with a search for lower electronic states, 2 runs (103 to 104 atoms): 64 to 71 s each on 16 vCPUs (AMD EPYC, Intel Xeon).", "RPBE single point on a slab in our DFT code, with a search for lower electronic states, 2 runs (103 to 104 atoms): 54 to 61 s each on 16 vCPUs (AMD EPYC, Intel Xeon).", "rev-vdW-DF2 force constants of an adsorbate by finite differences in our DFT code (104 atoms): 241 s on 16 vCPUs (Intel Xeon)."]}